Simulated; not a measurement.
{"formula": "Sr5As2OSe", "space_group": "Cmc2_1", "property": "orbital make-up of the electronic states", "method": {"name": "r²SCAN+rVV10, with Löwdin's projections of the states", "program": "our DFT code", "known_error": "In our tests on 61 crystals, our DFT code and VASP agreed within 0.05 eV on a centre and 1 point on a share nine times in ten, but another choice of orbitals often changes a share by 10 to 60% of itself, and typically moves a centre by 0.1 eV, or by 0.3 for an early metal's d and 0.7 for a metal's p."}, "notes": ["Our DFT code projects the states on free atoms' orbitals, made orthogonal by Löwdin's method, and our own script averages over energy, so counts and shares are approximate.", "A shell's centre is the mean energy of the middle 80% of its filled states, over all its element's atoms, and its marks are the means around their 10% and 90% points. Its count includes its share of the bonds, so a formally empty shell has one too.", "What a shell has below the lowest energy that is counted, as in the 2s bands of N, O and F, is left out, so its count can be short.", "Energies are from the valence-band top, and states are counted down to −12 eV, or −17 for As 4s. A shell may have gaps between its marks, so its centre is a mean and needn't be a level. Weight in a distant band can pull a mark far out, and the centre too.", "The shares of the highest filled and the lowest empty state are means over any states that are degenerate with them. Those within 0.3 eV can differ, since a flatter band nearby can outweigh that state.", "The rest of the states lies in shells that aren't named, such as most elements' outer s, or in no orbital, as between the atoms. At the lowest empty state it is so large that the named shells are a poor description. Most metals' empty p shells aren't projected on, so their neighbours' counts and shares take in part of that weight.", "The empty d shell of Sr is projected on for the shares, and not for the counts.", "The d shell of Sr is wide enough to take in part of the neighbours' states, so its weight in the filled states can be too high.", "These states are calculated without spin–orbit coupling, which would split Se 4p.", "The remaining notes are on the crystal's structure and ground state.", "The gap in r²SCAN+rVV10 is typically 20 to 30% too narrow, by our tests."], "values": {"filled_shells": {"As 4s": {"electrons_per_atom": 1.8, "centre_eV": -9.18, "lower_mark_eV": -9.4, "upper_mark_eV": -9.0}, "As 4p": {"electrons_per_atom": 5.0, "centre_eV": -1.09, "lower_mark_eV": -1.9, "upper_mark_eV": -0.5}, "O 2p": {"electrons_per_atom": 5.4, "centre_eV": -3.06, "lower_mark_eV": -3.5, "upper_mark_eV": -2.5}, "Se 4p": {"electrons_per_atom": 5.4, "centre_eV": -2.81, "lower_mark_eV": -3.4, "upper_mark_eV": -1.9}}, "shares_within_0.3_eV_of_the_valence_band_top_percent": {"As 4p": 78, "Sr 4d": 15, "Se 4p": 3, "the rest": 3}, "shares_within_0.3_eV_of_the_conduction_band_bottom_percent": {"Sr 4d": 63, "As 4p": 4, "As 4s": 3, "Se 4p": 1, "the rest": 28}, "shares_of_the_highest_filled_state_percent": {"As 4p": 89, "Sr 4d": 7, "Se 4p": 2, "the rest": 3}, "shares_of_the_lowest_empty_state_percent": {"Sr 4d": 26, "As 4s": 10, "As 4p": 1, "Se 4p": 1, "the rest": 62}}, "structure": {"cell": {"a": 4.488, "b": 17.719, "c": 12.851}, "sites": [["Sr", "4a", 0, 0.0185, 0], ["Sr", "4a", 0, 0.1431, 0.2419], ["Sr", "4a", 0, 0.1611, 0.6039], ["Sr", "4a", 0, 0.2162, 0.9247], ["Sr", "4a", 0, 0.4839, 0.2305], ["As", "4a", 0, 0.3572, 0.568], ["As", "4a", 0, 0.3953, 0.9257], ["O", "4a", 0, 0.0269, 0.6698], ["Se", "4a", 0, 0.3125, 0.2622]], "relaxed_in": "r²SCAN+rVV10", "starting_structure": "a calculated one from the Alexandria database"}, "ground_state": {"method": "r²SCAN+rVV10", "program": "our DFT code", "energy_above_hull_meV_per_atom": 86, "magnetic_order": "none"}, "run_times": {"this_property": ["Our DFT code, r²SCAN+rVV10 single point with density of states, 2 runs (18 atoms, 108 k-points, 845-point k-mesh for the density of states): 2.4 to 2.7 min each on 16 vCPUs (AMD EPYC).", "Of these, the runs added for the analysis of the shells (methods run: r²SCAN+rVV10) used 38 vCPU-minutes.", "Of these, the runs added for the analysis of the band edges (methods run: r²SCAN+rVV10) used 43 vCPU-minutes.", "A calculation may also rest on runs that weren't added for it."]}}